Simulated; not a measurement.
{"formula": "CsHg2InI4", "space_group": "P1", "property": "relaxed structure and formation energy", "method": {"name": "r²SCAN+rVV10", "program": "our DFT code"}, "notes": ["The values with spin–orbit coupling rest on a further run, with no atom moved. All the others leave it out. In our tests on six compounds, our DFT code and VASP differed by 0.01 eV per atom on average in the coupling's effect on the formation energy.", "The hull is built from a list of measured and predicted phases of these elements, in the same method. Most of those were relaxed by a learned potential and then loosely by DFT, which in a few left the potential's cell as it was.", "A label such as Hg1 counts that element's sites, in the structure's order.", "The formation energy is relative to bcc Cs, solid Hg, fcc In and solid I₂.", "Our list of phases has no other structure of this formula, so none was compared.", "The gap of a halide in r²SCAN+rVV10 is typically 25 to 35% too narrow, by our tests."], "caution": "Some of these results are doubtful; see the notes after them.", "structure": {"cell": {"a": 7.221, "b": 7.189, "c": 7.078, "alpha": 101.24, "beta": 103.11, "gamma": 99.25}, "sites": [["Cs", "1a", 0, 0, 0], ["Hg", "1a", 0.3156, 0.5846, 0.1856], ["Hg", "1a", 0.4324, 0.8277, 0.6609], ["In", "1a", 0.8308, 0.3832, 0.5233], ["I", "1a", 0.1827, 0.2773, 0.5782], ["I", "1a", 0.5591, 1.1032, 0.2274], ["I", "1a", 0.7419, 0.433, 0.881], ["I", "1a", 0.8754, 0.74, 0.4399]], "relaxed_in": "r²SCAN+rVV10", "before_relaxation": {"source": "a calculated one from the Alexandria database", "space_group": "P1", "cell": {"a": 7.612, "b": 8.104, "c": 8.125, "alpha": 117.29, "beta": 105.13, "gamma": 91.69}, "sites": [["Cs", "1a", 0, 0, 0], ["Hg", "1a", 0.3412, 0.478, 0.1313], ["Hg", "1a", 0.4809, 0.7616, 0.6168], ["In", "1a", 0.8232, 0.2403, 0.5323], ["I", "1a", 0.1177, 0.0477, 0.5487], ["I", "1a", 0.5506, 0.9868, 0.1908], ["I", "1a", 0.728, 0.3686, 0.8675], ["I", "1a", 0.9392, 0.5355, 0.4819]]}}, "values": {"formation_energy_eV_per_atom": -0.704, "energy_above_hull_meV_per_atom": 89, "cohesive_energy_eV_per_atom": 2.04, "band_gap_eV": 2.6, "gap_is_direct": false, "least_direct_gap_eV": 2.63, "density_g_per_cm3": 5.6, "volume_Å3_per_atom": 42.85, "magnetic_order": "none", "formation_energy_with_spin_orbit_eV_per_atom": -0.675, "band_gap_with_spin_orbit_eV": 2.51, "least_direct_gap_with_spin_orbit_eV": 2.55, "dimensions_of_bonding": 3, "is_polar": true, "nearest_neighbours_Å": {"In–I": 2.72, "Hg–Hg": 3.32, "Cs–I": 3.87}, "neighbours": {"Cs": "8 I at 3.87 to 4.23 Å and 3 Hg (1 at 4.10, 1 at 4.24 and 1 at 4.27 Å)", "Hg1": "1 Hg at 3.32 Å and 2 Cs at 4.24 and 4.27 Å", "Hg2": "1 Hg at 3.32 Å and 1 Cs at 4.10 Å", "In": "4 I (1 at 2.72, 2 at 2.73 and 1 at 2.74 Å) [InI₄ tetrahedron, angles 106 to 113°]", "I1, I2, I3 and I4": "1 In at 2.72 to 2.74 Å and 2 Cs at 3.87 to 4.23 Å"}, "lowest_mixture_of_other_formulas": [{"formula": "CsInI4", "space_group": "P2_1/c", "share_of_atoms": 0.75, "formation_energy_eV_per_atom": -1.058, "structure_is_from": "the Materials Project"}, {"formula": "Hg", "share_of_atoms": 0.25}], "energy_above_that_mixture_meV_per_atom": 89}, "notes_on_the_results": {"notes": ["DFT reaches this structure both by itself and after a learned potential has taken the relaxation's first steps. No distortion of lower symmetry was looked for, except any that an order of spins or orbitals brings, so the crystal may be unstable against one.", "The crystal's relaxation moved far from the starting structure.", "No moments survive from a start with parallel spins.", "The band gap is indirect, from a point near k = (0.01, −0.5, 0.19) to a point near k = (−0.62, 0.36, 0.37). The least direct gap lies at a point near k = (−0.49, 0.28, 0.36). Here k is in the reciprocal axes of the conventional cell."], "on_the_method": {"known_error": "On compounds with a large volume per atom in our tests, it missed measured formation enthalpies by 0.06 eV per atom and volumes by 1.7% on average. Its competing phases and elements may have used any of our builds. Put on one zero, their energies agreed within 0.13 meV per atom in nine of ten, but about one magnetic run in fifty ended in another state."}}, "run_times": {"relaxation_and_ground_state": ["The learned potential PET-MAD, first guess at the structure, which DFT may not use (8 atoms): 13 s on 4 vCPUs (Intel Xeon).", "Our DFT code, r²SCAN+rVV10 single point, 3 runs (8 atoms): from 12 s (18 k-points) to 40 s (3×3×3 k-mesh, spin-polarised) on 4 vCPUs (Intel Xeon), summing to 92 s.", "Our DFT code, r²SCAN+rVV10 relaxation, 5 runs (8 atoms): from 6 s (18 k-points, 2 steps) to 39 s (3×3×3 k-mesh, 16 steps) on 16 vCPUs (Intel Xeon), summing to 1.7 min.", "Our DFT code, r²SCAN+rVV10 single point with band energies, 2 runs (8 atoms, 36 k-points): 20 s (bands at 68 k-points) and 32 s (bands at 141 k-points) on 16 vCPUs (Intel Xeon).", "Our DFT code, r²SCAN+rVV10 single point with band energies (8 atoms, 36 k-points, bands at 30 k-points): 20 s on 4 vCPUs (Intel Xeon).", "Our DFT code, r²SCAN+rVV10+SOC single point with band energies (8 atoms, 18 k-points, bands at 16 k-points): 20 s on 16 vCPUs (Intel Xeon).", "Together these used 55 vCPU-minutes."]}}